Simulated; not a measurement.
{"formula": "Hf5ZrRu4", "space_group": "P4/mmm", "property": "core-level shift in X-ray photoemission", "of": {"line": "Hf 4f", "reference": "hafnium, in space group 194"}, "method": {"name": "r²SCAN without spin–orbit coupling, with a core electron lifted to the Fermi level on one atom in a supercell of 80 atoms, and the valence electrons relaxed (ΔSCF). Our own script subtracts the reference crystal's result", "program": "VASP 6.6.1", "known_error": "In our tests on 43 lines of metals it missed the measured shifts by 0.3 eV on average, and Pd's and Pt's in intermetallics were about 0.6 too high."}, "notes": ["The sites of Hf are numbered as the structure lists them, and a value without a site is the mean over its atoms.", "A positive shift is a higher binding energy than the reference's. The initial-state part is from the level's depth in the ground state, and the screening part is positive where the hole is screened less well than in the reference. Satellites, vibrations and surfaces are left out.", "The level's depth is from the crystal's own cell, and the screening part from two runs of the supercell with the same settings, with the hole and without. There the hole's atom is a species of its own, and the others may have softer PAW files.", "The reference was calculated at its measured structure."], "structure": {"cell": {"a": 3.234, "c": 17.154}, "sites": [["Hf", "1a", 0, 0, 0], ["Hf", "2g", 0, 0, 0.1886], ["Hf", "2g", 0, 0, 0.3764], ["Zr", "1d", 0.5, 0.5, 0.5], ["Ru", "2h", 0.5, 0.5, 0.0941], ["Ru", "2h", 0.5, 0.5, 0.2822]], "relaxed_in": "r²SCAN", "starting_structure": "a calculated one from the Alexandria database"}, "values": {"binding_energy_from_the_fermi_level_eV": 14.32, "binding_energy_shift_eV": 0.12, "initial_state_part_eV": -0.13, "screening_part_eV": 0.25, "binding_energy_from_the_fermi_level_by_site_eV": {"Hf1": 14.54, "Hf2": 14.49, "Hf3": 14.03}, "binding_energy_shift_by_site_eV": {"Hf1": 0.34, "Hf2": 0.29, "Hf3": -0.17}, "initial_state_part_by_site_eV": {"Hf1": -0.03, "Hf2": -0.05, "Hf3": -0.26}, "screening_part_by_site_eV": {"Hf1": 0.36, "Hf2": 0.34, "Hf3": 0.09}, "counted_from": "the Fermi level", "reference_counted_from": "the Fermi level"}, "ground_state": {"method": "r²SCAN", "program": "our DFT code", "energy_above_hull_meV_per_atom": 23, "magnetic_order": "none"}, "run_times": {"this_property": ["VASP, r²SCAN ground state with its core levels, 2 runs: 29 s (2 atoms, 5,733 k-points) and 7.4 min (10 atoms, 484 k-points) on 16 vCPUs (AMD EPYC).", "VASP, r²SCAN ΔSCF core-level binding energy from a ground state and a core-hole run, 4 runs: from 8.0 min (36 atoms, 48 k-points) to 1.8 h (80 atoms, 18 k-points) on 16 vCPUs, summing to 3.3 h.", "Together these used 54 vCPU-hours.", "Its runs, timed or not, include those on its reference."]}}